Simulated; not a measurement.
{"formula": "Ca2Rh", "space_group": "I4/mmm", "property": "Bader charges", "method": {"name": "r²SCAN+rVV10, with Bader's analysis of the density", "program": "our DFT code", "known_error": "In our tests on over 100 crystals, our DFT code's and VASP's mean charges of an element differed by 0.01 e in the median, and by about 0.3 e at most, in perchlorates, where our DFT code's match a calculation with all the electrons."}, "notes": ["A Bader charge is not an oxidation state: in a salt it's usually smaller, and in an alloy it also counts how the atoms share the space.", "Our own script averages the atoms' charges, and gives any maximum of the density on a bond between two like atoms of a non-metal or metalloid to those atoms.", "Electrons between the atoms, as in an electride, count as an atom's unless the density has a maximum there."], "caution": "The crystal's structure or ground state is in some doubt; see the notes after the results.", "structure": {"cell": {"a": 3.441, "c": 13.415}, "sites": [["Ca", "4e", 0, 0, 0.3775], ["Rh", "2a", 0, 0, 0]], "relaxed_in": "r²SCAN+rVV10", "starting_structure": "a calculated one from the Alexandria database"}, "values": {"mean_charges_e": {"Ca": 1.12, "Rh": -2.24}, "mean_basin_volumes_Å3": {"Ca": 18.6, "Rh": 42.3}}, "ground_state": {"method": "r²SCAN+rVV10", "program": "our DFT code", "energy_above_hull_meV_per_atom": 40, "magnetic_order": "none"}, "notes_on_the_results": {"notes": ["The remaining notes are on the crystal's structure and ground state.", "Another structure of this formula, one from Alexandria in space group I4/mcm, lies 23 meV per atom below the crystal."]}, "run_times": {"this_property": ["Our DFT code, r²SCAN+rVV10 single point with Bader charges (3 atoms, 2,700 k-points): 25 s on 4 vCPUs (Intel Xeon)."]}}